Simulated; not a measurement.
{"formula": "Sr2Cu4SnGe3", "space_group": "P-4m2", "property": "relaxed structure and formation energy", "method": {"name": "r²SCAN", "program": "dft", "known_error": "On alloys and other crystals with few anions or none in our tests, it missed measured formation enthalpies by 0.05 eV per atom and volumes by 1.5% on average. Its competing phases and elements may have used any of our builds. Put on one zero, their energies agreed within 0.13 meV per atom in nine of ten, but about one magnetic run in fifty ended in another state."}, "notes": ["A learned potential took the relaxation's first steps, and DFT finished it. No distortion of lower symmetry was looked for, except any that an order of spins or orbitals brings, so the crystal may be unstable against one.", "The values with spin–orbit coupling rest on a further run, with no atom moved. All the others leave it out.", "The hull is built from a list of measured and predicted phases of these elements, in the same method. Most of those were relaxed by a learned potential and then loosely by DFT, which in a few left the potential's cell as it was.", "In our tests the cohesive energies of 22 transition metals missed by 0.4 eV per atom on average, and a compound carries its elements' errors in proportion.", "The states at the Fermi level are averaged over about 0.1 eV.", "A label such as Cu1 counts that element's sites, in the structure's order.", "The formation energy is relative to fcc Sr (ferromagnetic in r²SCAN, unlike the real metal; the moments lower that metal by about 8 meV per Sr atom), fcc Cu, grey Sn and diamond Ge.", "Our list of phases has no other structure of this formula, so none was compared.", "r²SCAN puts grey tin, the reference for Sn, about 0.1 eV per atom too far below white tin, the metal (against the real difference in Mehl et al., arXiv:2010.07168). So a metal's formation energy can be about 0.1 eV too high for each Sn atom, as our fit to measured intermetallics also finds, with a wide scatter. That changes its energy above the hull only where elemental Sn is a competing phase."], "values": {"formation_energy_eV_per_atom": -0.35, "energy_above_hull_meV_per_atom": 46, "cohesive_energy_eV_per_atom": 3.76, "band_gap_eV": 0.0, "states_at_fermi_level_per_eV_per_atom": 0.37, "unenhanced_sommerfeld_coefficient_mJ_per_K2_per_mol_of_atoms": 0.87, "density_g_per_cm3": 6.6, "volume_Å3_per_atom": 19.26, "magnetic_order": "none", "formation_energy_with_spin_orbit_eV_per_atom": -0.35, "band_gap_with_spin_orbit_eV": 0.0, "states_at_fermi_level_with_spin_orbit_per_eV_per_atom": 0.37, "dimensions_of_bonding": 3, "is_polar": false, "nearest_neighbours_Å": {"Cu–Ge": 2.46, "Cu–Sn": 2.62, "Sr–Cu": 3.27}, "neighbours": {"Sr": "8 Cu (4 at 3.27 and 4 at 3.29 Å), 6 Ge (4 at 3.27 and 2 at 3.49 Å) and 2 Sn at 3.49 Å [1 more Ge at 3.72 Å]", "Cu1 and Cu2": "4 Ge at 2.49 Å, 4 Cu at 3.04 Å and 4 Sr at 3.27 Å", "Cu3": "3 Ge (1 at 2.46 and 2 at 2.62 Å), 2 Sn at 2.62 Å and 4 Sr at 3.29 Å", "Sn": "4 Cu at 2.62 Å, 4 Ge at 3.04 Å and 4 Sr at 3.49 Å [distorted cuboctahedron]", "Ge1": "4 Cu at 2.62 Å, 4 Sn at 3.04 Å and 4 Sr at 3.49 Å [distorted cuboctahedron]", "Ge2": "5 Cu (1 at 2.46 and 4 at 2.49 Å) and 4 Sr at 3.27 Å [1 more Sr at 3.72 Å]"}, "shortest_distances_of_other_pairs_Å": {"Ge–Ge": 3.94}, "lowest_mixture_of_other_formulas": [{"formula": "SrCu2Ge2", "space_group": "I4/mmm", "share_of_atoms": 0.75, "formation_energy_eV_per_atom": -0.403, "structure_is_from": "the Materials Project"}, {"formula": "SrCu2Sn2", "space_group": "C2/m", "share_of_atoms": 0.25, "formation_energy_eV_per_atom": -0.374, "structure_is_from": "the Materials Project"}], "energy_above_that_mixture_meV_per_atom": 46}, "structure": {"cell": {"a": 4.3, "c": 10.42}, "sites": [["Sr", "2g", 0, 0.5, 0.2366], ["Cu", "1a", 0, 0, 0], ["Cu", "1b", 0.5, 0.5, 0], ["Cu", "2g", 0, 0.5, 0.643], ["Sn", "1c", 0.5, 0.5, 0.5], ["Ge", "1d", 0, 0, 0.5], ["Ge", "2g", 0, 0.5, 0.8794]], "relaxed_in": "r²SCAN", "before_relaxation": {"source": "a calculated one from the Alexandria database", "space_group": "P-4m2", "cell": {"a": 4.367, "c": 10.416}, "sites": [["Sr", "2g", 0, 0.5, 0.237], ["Cu", "1a", 0, 0, 0], ["Cu", "1b", 0.5, 0.5, 0], ["Cu", "2g", 0, 0.5, 0.6428], ["Sn", "1c", 0.5, 0.5, 0.5], ["Ge", "1d", 0, 0, 0.5], ["Ge", "2g", 0, 0.5, 0.8808]]}}, "notes_on_the_results": {"notes": ["No lower state came from starting with parallel spins."]}, "run_times": {"relaxation_and_ground_state": ["The learned potential PET-MAD, first guess at the structure, which DFT may not use (10 atoms): 10 s on 4 vCPUs (Intel Xeon).", "r²SCAN single point, 5 runs (10 atoms): from 12 s (192 k-points, light settings) to 23 s (432 k-points) on 4 vCPUs (AMD EPYC), summing to 88 s.", "r²SCAN relaxation (10 atoms, 196 k-points, 5 steps): 29 s on 4 vCPUs (AMD EPYC).", "r²SCAN relaxation (10 atoms, 432 k-points, 4 steps): 16 s on 16 vCPUs (AMD EPYC).", "r²SCAN single point with band energies (10 atoms, 256 k-points, bands at 115 k-points): 13 s on 16 vCPUs (AMD EPYC).", "r²SCAN single point with density of states (10 atoms, 147 k-points, 1,176-point k-mesh for the density of states): 16 s on 16 vCPUs (AMD EPYC).", "r²SCAN+SOC single point with density of states (10 atoms, 147 k-points, 1,176-point k-mesh for the density of states): 48 s on 16 vCPUs (AMD EPYC).", "Together these used 33 vCPU-minutes."]}}